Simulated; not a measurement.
{"formula": "Ti2GeC", "space_group": "R-3m", "property": "plasma frequency and Fermi velocity", "method": {"name": "r²SCAN", "program": "The DFT code and BoltzTraP2 26.3.1", "known_error": "In our tests on 28 metals, its plasma frequencies missed the measured ones by 13% in the median and were mostly too high, most of all in the magnets Fe and FeSn, at 1.7 and 2.6 times the measured."}, "notes": ["BoltzTraP2 interpolated the bands from 438 irreducible k-points. The sums over the Fermi surface are at 300 K, without spin–orbit coupling. The plasma frequency is Drude's, unscreened. All electrons are taken to have one mean free path λ, which isn't calculated. Correlations that make electrons heavier are left out."], "caution": "The crystal's structure or ground state is in some doubt; see the notes after the results.", "values": {"plasma_frequency_eV": 4.55, "rms_fermi_velocity_1e5_m_per_s": 4.35, "resistivity_times_mean_free_path_1e-16_ohm_m2": 11.7, "lowest_plasma_frequency_eV": 3.77, "highest_plasma_frequency_eV": 4.89, "resistivity_times_mean_free_path_along_best_axis_1e-16_ohm_m2": 10.4, "resistivity_times_mean_free_path_along_worst_axis_1e-16_ohm_m2": 15.3}, "structure": {"cell": {"a": 3.092, "c": 19.466}, "sites": [["Ti", "6c", 0, 0, 0.2255], ["Ge", "3a", 0, 0, 0], ["C", "3b", 0, 0, 0.5]], "relaxed_in": "r²SCAN", "starting_structure": "a calculated one from the Alexandria database"}, "ground_state": {"method": "r²SCAN", "program": "dft", "energy_above_hull_meV_per_atom": 74, "magnetic_order": "none"}, "notes_on_the_results": {"notes": ["The plasma frequency is 4.89 eV in the ab plane and 3.77 along c, with a root mean square of 4.55. On their own k-mesh, these sums have 0.56 states per eV and atom at the Fermi level.", "The resistivity times λ is 10.4 × 10⁻¹⁶ Ω m² in the ab plane and 15.3 along c, with a harmonic mean of 11.7.", "The remaining notes are on the crystal's structure and ground state.", "The crystal lies 74 meV per atom above another structure of this formula, one from the Materials Project in space group P6_3/mmc."]}, "run_times": {"this_property": ["r²SCAN single point with band energies, 3 runs (4 atoms, 1,024 k-points): from 8 s (bands at 438 k-points) to 10 s (bands at 320 k-points) on 4 vCPUs (Intel Xeon), summing to 28 s.", "BoltzTraP2, band interpolation and Boltzmann transport, 2 runs (4 atoms, 4 bands): 5 s (438 irreducible k-points) and 8 s (144 irreducible k-points) on 4 vCPUs (AMD EPYC).", "Together these used 2.7 vCPU-minutes."]}}